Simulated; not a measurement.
{"formula": "CuFeO2", "space_group": "R-3m", "property": "the electronic and static permittivities, Born charges and optical vibrations at Γ", "method": {"name": "the dielectric response, starting from the crystal as relaxed in r²SCAN+rVV10", "program": "our DFT code", "run_in": "r²SCAN+rVV10, with HSE06's ε∞", "as_run": ["Our DFT code calculated the vibrations at Γ and the Born charges in r²SCAN+rVV10, from the forces and the Berry phases with atoms moved, for the relaxed crystal, in its magnetic order and averaged over that order's domains. Perturbation theory here doesn't take that functional with spin, so the electronic permittivity is HSE06's, on the same structure. In our tests HSE06's electronic permittivity was 5% below the measured one in MnO, and 7 to 25% below PBEsol+U's in four oxides."], "by_quantity": ["birefringence: HSE06, on the structure from r²SCAN+rVV10, of the electrons alone, at long wavelengths; in size", "electronic permittivity: HSE06, on the structure from r²SCAN+rVV10", "refractive index: HSE06, on the structure from r²SCAN+rVV10, of the electrons alone, at long wavelengths"], "in_general": "Perturbation theory gives the electronic permittivity and, except in most magnets, the Born charges. Where it can't take the ground state's functional, another stands in. Harmonic vibrations give the ions' part. Against measurements, r²SCAN's electronic permittivity was typically 5% off (HSE06's 2%), at worst 31% high or 66% low, and the top frequency 3%. Across 120 crystals, r²SCAN's static permittivity was typically 4% off below 20, and 21% above. Our DFT code gives the electrons' response and force constants. A repeat uses VASP. Our own scripts take slopes where runs give only forces or Berry phases, impose symmetry and sum rules, find the modes, and apply Gonze and Lee's formulas."}, "notes": ["Our DFT code calculated the vibrations at Γ and the Born charges in r²SCAN+rVV10, from the forces and the Berry phases with atoms moved, for the relaxed crystal, in its magnetic order and averaged over that order's domains. Perturbation theory here doesn't take that functional with spin, so the electronic permittivity is HSE06's, on the same structure. In our tests HSE06's electronic permittivity was 5% below the measured one in MnO, and 7 to 25% below PBEsol+U's in four oxides."], "values": {"electronic_permittivity": "6.24 (in HSE06, on the structure from r²SCAN+rVV10)", "static_permittivity": 18.7, "refractive_index": "2.498 (in HSE06, on the structure from r²SCAN+rVV10)", "birefringence": "0.219 (in HSE06, on the structure from r²SCAN+rVV10)", "lowest_optical_vibration_at_Γ_in_cm⁻¹": "123 (in r²SCAN+rVV10)", "highest_vibration_at_Γ_without_the_longitudinal_shift_in_cm⁻¹": "682 (in r²SCAN+rVV10)", "highest_vibration_at_Γ_with_the_longitudinal_shift_in_cm⁻¹": 715}, "structure": {"cell": {"a": 3.015, "c": 17.075}, "sites": [["Cu", "3a", 0, 0, 0], ["Fe", "3b", 0, 0, 0.5], ["O", "6c", 0, 0, 0.1065]], "relaxed_in": "r²SCAN+rVV10", "starting_structure": "a measured one from the Crystallography Open Database"}, "notes_on_the_results": {"notes": ["Electronic permittivity ε∞, with the ions held: 6.60 in the plane of a and b and 5.52 along c, with a mean of 6.24. Well below the gap and above the vibrations, the mean gives a refractive index of 2.498, and the birefringence is 0.219, with the lower index for a field along c.", "Born charges in e, as means over directions: Cu +0.67 (principal values +0.55, +0.55 and +0.91), Fe +4.36 (principal values +3.19, +4.94 and +4.94), O −2.51 (principal values −2.75, −2.75 and −2.05).", "Static permittivity, with the ions free and the cell held: 23.7 in the plane of a and b and 8.72 along c, with a mean of 18.7. Of the 12.4 that the ions add to the mean, 10.1 comes from the vibration at 314 cm⁻¹ (kinetic energy 74% O and 23% Fe) and 1.25 from that at 123 cm⁻¹ (55% Cu and 40% Fe). The polar vibrations' mean frequency, weighted by what each adds and taken over inverse squares, is 255 cm⁻¹.", "Optical vibrations at Γ, without the longitudinal shift, in cm⁻¹: 123* (×2), 314* (×2), 325*, 337 (×2), 624*, 682. Those marked * are infrared-active. The lowest one's kinetic energy is 55% Cu and 40% Fe, and the highest one's 100% O. With the field that a long polar wave brings, the highest frequency in any direction is 715 cm⁻¹, and that vibration's kinetic energy is 79% O and 13% Cu.", "For comparison, the crystal was relaxed again and calculated wholly in PBEsol, with a U of 3.5 eV on Fe, without dispersion forces. Its volume there is 1.3% larger. That gives a mean electronic permittivity of 10.25 and a static one of 19.8, with the lowest vibration at 126 cm⁻¹."]}, "run_times": {"this_calculation": ["Our DFT code, r²SCAN+rVV10 finite-difference Γ-point phonons with their ground state (16 atoms, 216 k-points, spin-polarised): 33 min on 16 vCPUs (AMD EPYC).", "Our DFT code, r²SCAN+rVV10 single point with Berry-phase polarisation, 13 runs (16 atoms, 252 k-points, spin-polarised): 1.7 to 6.6 min each on 16 vCPUs, summing to 40 min.", "Our DFT code, HSE06 single point (16 atoms, 48 k-points, spin-polarised): 48 s on 16 vCPUs (Intel Xeon).", "Our DFT code, HSE06 DFPT permittivity and Born charges with their ground state (16 atoms, 48 k-points, spin-polarised): 18 min on 32 vCPUs (AMD EPYC).", "Our DFT code, PBEsol+U single point (16 atoms, 60 k-points, spin-polarised): 17 s on 4 vCPUs (Intel Xeon).", "Our DFT code, PBEsol+U single point, 2 runs (16 atoms, spin-polarised): 15 s (216 k-points) and 19 s (240 k-points) on 16 vCPUs.", "Our DFT code, PBEsol+U relaxation (16 atoms, 120 k-points, spin-polarised, 6 steps): 29 s on 16 vCPUs (AMD EPYC).", "Our DFT code, PBEsol+U single point with band energies, 3 runs (16 atoms, 216 k-points, spin-polarised): from 11 s (bands at 69 k-points) to 17 s (bands at 191 k-points) on 16 vCPUs (AMD EPYC), summing to 39 s.", "Our DFT code, PBEsol+U DFPT Γ-point phonons, permittivity and Born charges with their ground state (16 atoms, 135 k-points, 800-point k-mesh for the field's response in a reduced basis, spin-polarised): 31 min on 32 vCPUs (Intel Xeon).", "Together these used 46 vCPU-hours."]}}